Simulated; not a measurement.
{"formula": "SrRhSi3", "space_group": "I4mm", "property": "optical response and colour of a metal", "method": {"name": "r²SCAN", "program": "dft", "known_error": "In our tests on 21 metals, its reflectance near 633 nm missed the measured one by 4 percentage points in the median, but by 19 to 28 in copper, TiN and AuAl₂, and in an earlier test by 38 in VN."}, "notes": ["The spectrum is that of independent particles, without local fields or spin–orbit coupling. The free electrons' damping isn't calculated, but taken as 0.1 eV. The transitions between bands are smeared by 0.1 eV, and their lifetimes, which would smooth peaks and dips, are left out.", "A reflectance is a flat surface's at normal incidence, and the colour is that of its mirror reflection in daylight. They and ε are means over polarisations. The film is free-standing and has that mean ε, and the sunlight is AM1.5G. The sphere is far smaller than the wavelength, and a value for a range is a mean over photon energy. The dip is the lowest clear local minimum from 390 to 750 nm, and its place is only rough.", "The lowest plasmon is taken as the first energy at which ε₁ rises through zero with an ε₂ under 2, or under 5 if that zero is sharp. The strongest peak of energy loss can lie far higher. Over 8 eV ε₁ often grazes zero, so the plasmon can be many eV wide, and another zero could have counted. Its energy hasn't been tested against measurement."], "values": {"unscreened_plasma_energy_of_free_electrons_eV": 4.34, "least_unscreened_plasma_energy_over_polarisations_eV": 4.19, "polarisation_of_plasmon_and_onset": "none, as they are those of the mean ε", "lowest_plasmon_eV": 15.86, "interband_onset_eV": null, "reflectance_percent": {"450 nm": 46, "550 nm": 53, "633 nm": 65, "650 nm": 66}, "permittivity_at_633_nm": {"ε1": -10, "ε2": 12}, "dip_in_reflectance": {"wavelength_nm": 480, "reflectance_percent": 42}, "interband_ε2": {"0.5 eV": 81, "0.75 eV": 58, "1 eV": 45, "1.25 eV": 44, "1.5 eV": 30, "2 eV": 11, "3 eV": 12, "5 eV": 8.2}, "plasmonic_quality_−ε1/ε2_at_633_nm": 0.81, "colour_CIELAB": {"L*": 78, "a*": 7, "b*": 9, "C*": 12}, "sunlight_absorbed_by_an_opaque_piece_percent": 38, "daylight_through_a_10_nm_film_percent": 38, "width_of_hyperbolic_range_eV": 0.0, "absorption_of_a_small_sphere_in_water_um2_per_um3": {"400 to 700 nm": 19, "700 to 1350 nm": 4.7}, "mean_interband_ε2_from_800_to_2500_nm": 51}, "structure": {"cell": {"a": 4.26, "c": 9.977}, "sites": [["Sr", "2a", 0, 0, 0], ["Rh", "2a", 0, 0, 0.3525], ["Si", "2a", 0, 0, 0.5964], ["Si", "4b", 0, 0.5, 0.2446]], "relaxed_in": "r²SCAN", "starting_structure": "a calculated one, made by putting other elements into a structure from the Materials Project or the Crystallography Open Database and relaxing it with the learned potential PET-OMat"}, "ground_state": {"method": "r²SCAN", "program": "dft", "energy_above_hull_meV_per_atom": 0, "magnetic_order": "none"}, "notes_on_the_results": {"notes": ["The free electrons' plasma energy is 4.34 eV (4.2 across c and 4.6 along c). The mean ε₁ first rises through zero at 2.50 eV, but with an ε₂ of 9.6 that is too damped to count as a plasmon. The lowest zero that is sharp, or has little loss, is the plasmon at 15.86 eV.", "Up to 8 eV, the mean ε₂ of the transitions between bands has local peaks of 84 at 0.6 eV and 14 at 2.8 eV. It is already over 1 at 0.3 eV, the lowest energy that is looked at, so no onset is given. A clear window, in which it stays under 1 just above the plasmon, is looked for only where the plasmon lies under 5 eV.", "At 633 nm, by axis, ε is −15 + 13i across c and 0.48 + 12i along c. Depending on the polarisation, it reflects 75% across c and 45% along c, a contrast of 30 points.", "Between 0.5 and 5 eV, a small sphere of it in water absorbs with its most prominent peak at 2.48 eV, where its cross-section for each volume is 24 μm² per μm³ and ε is −3.0 + 9.5i for the polarisation that absorbs most. By 5 eV that cross-section has risen further, to 63. The sphere's plasmon needs ε₁ near −3.5 and a small ε₂.", "From 2.73 eV to 4.18 eV, ε₁ is negative for one polarisation and positive for another, and that is the widest of several such stretches. But to count as hyperbolic it has to be larger in size than ε₂ in both, and no such range is 0.05 eV wide. Within that stretch it comes nearest at 3.14 eV, where ε is −3.0 + 10i across c and 3.7 + 12i along c."]}, "run_times": {"this_property": ["r²SCAN single point with independent-particle optics (5 atoms, 600 k-points, 38 empty bands): 4.0 min on 4 vCPUs (AMD EPYC)."]}}